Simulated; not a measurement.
{"formula": "LaCu3Pd4O12", "space_group": "Im-3", "property": "relaxed structure and formation energy", "method": {"name": "r²SCAN", "program": "dft", "known_error": "On oxides and halides in our tests, it missed measured formation enthalpies by 0.07 eV per atom and volumes by 1% on average. Its competing phases and elements may have used any of our builds. Put on one zero, their energies agreed within 0.13 meV per atom in nine of ten, but about one magnetic run in fifty ended in another state."}, "notes": ["A learned potential took the relaxation's first steps, and DFT finished it. No distortion of lower symmetry was looked for, except any that an order of spins or orbitals brings, so the crystal may be unstable against one.", "The hull is built from a list of measured and predicted phases of these elements, in the same method. Most of those were relaxed by a learned potential and then loosely by DFT, which in a few left the potential's cell as it was.", "In our tests the cohesive energies of 22 transition metals missed by 0.4 eV per atom on average, and a compound carries its elements' errors in proportion.", "The states at the Fermi level are averaged over about 0.1 eV.", "Our list of phases has no other structure of this formula, so none was compared.", "r²SCAN binds monovalent Cu in oxides too weakly against divalent Cu and the metal, by about 0.1 eV for each Cu atom in our test against measurement. So it makes Cu₂O unstable against CuO and Cu, though the real one is stable.", "Without a U, r²SCAN can turn an insulating oxide or halide with moments into a metal.", "r²SCAN can give a metal moments that are too large, or that the real one lacks, and can choose the wrong order."], "caution": "Some of these results are doubtful; see the notes after them.", "structure": {"cell": {"a": 7.537}, "sites": [["La", "2a", 0, 0, 0], ["Cu", "6b", 0, 0.5, 0.5], ["Pd", "8c", 0.25, 0.25, 0.25], ["O", "24g", 0, 0.1683, 0.3082]], "relaxed_in": "r²SCAN", "before_relaxation": {"source": "a calculated one from the Alexandria database", "space_group": "Im-3", "cell": {"a": 7.642}, "sites": [["La", "2a", 0, 0, 0], ["Cu", "6b", 0, 0.5, 0.5], ["Pd", "8c", 0.25, 0.25, 0.25], ["O", "24g", 0, 0.1637, 0.3104]]}}, "values": {"formation_energy_eV_per_atom": -1.001, "energy_above_hull_meV_per_atom": 3, "cohesive_energy_eV_per_atom": 4.31, "band_gap_eV": 0.0, "states_at_fermi_level_per_eV_per_atom": 0.26, "unenhanced_sommerfeld_coefficient_mJ_per_K2_per_mol_of_atoms": 0.61, "density_g_per_cm3": 7.35, "volume_Å3_per_atom": 10.7, "magnetic_order": "ferromagnetic", "kind_of_order_is_decided_in_this_method": false, "net_moment_μB_per_formula_unit": 3.33, "dimensions_of_bonding": 3, "is_polar": false, "nearest_neighbours_Å": {"Cu–O": 1.92, "Pd–O": 2.03, "La–O": 2.65}, "neighbours": {"La": "12 O at 2.65 Å [LaO₁₂ icosahedron]", "Cu": "4 O at 1.92 Å [CuO₄ square, angles 83 to 97°]", "Pd": "6 O at 2.03 Å [PdO₆ octahedron]", "O": "1 Cu at 1.92 Å, 2 Pd at 2.03 Å and 1 La at 2.65 Å"}, "shortest_distances_of_other_pairs_Å": {"La–Pd": 3.26, "Cu–Pd": 3.26, "La–Cu": 3.77, "Cu–Cu": 3.77, "Pd–Pd": 3.77}, "lowest_mixture_of_other_formulas": [{"formula": "CuPd3O6", "space_group": "Cmmm", "share_of_atoms": 0.625, "formation_energy_eV_per_atom": -0.573, "structure_is_from": "OQMD"}, {"formula": "LaCu2O4", "space_group": "I4_1/a", "share_of_atoms": 0.263, "formation_energy_eV_per_atom": -1.852, "structure_is_by_analogy": true}, {"formula": "LaCuPdO4", "space_group": "C2/c", "share_of_atoms": 0.087, "formation_energy_eV_per_atom": -1.822, "structure_is_from": "our own calculations"}, {"formula": "O2", "space_group": "C2/m", "share_of_atoms": 0.025, "formation_energy_eV_per_atom": -0.028, "structure_is_from": "the Materials Project"}], "energy_above_that_mixture_meV_per_atom": 3}, "notes_on_the_results": {"notes": ["Through its 12 O, La shares faces with 8 Pd, and edges with 6 Cu. Through its 4 O, Cu shares edges with 2 La, and corners with 8 Pd. Through its 6 O, Pd shares faces with 2 La, and corners with 6 Cu and 6 Pd (Pd–O–Pd 136°).", "The formation energy is relative to double hcp La, fcc Cu, fcc Pd (ferromagnetic in r²SCAN, unlike the real metal; the moments lower that metal by about 10 meV per Pd atom) and O₂ molecules.", "The relaxed crystal is itself among the listed phases, one from Alexandria.", "The magnetic order is undecided, since the lowest states are too close to rank with confidence."]}, "run_times": {"relaxation_and_ground_state": ["The learned potential PET-MAD, first guess at the structure, which DFT may not use (20 atoms): 14 s on 4 vCPUs (Intel Xeon).", "r²SCAN single point, 6 runs (20 atoms): from 10 s (5×5×5 k-mesh, light settings) to 21 s (8×8×8 k-mesh) on 4 vCPUs (AMD EPYC), summing to 1.7 min.", "r²SCAN single point, 13 runs (spin-polarised): from 8 s (20 atoms, 5×5×5 k-mesh, light settings) to 37 s (40 atoms, 108 k-points, light settings) on 16 vCPUs (AMD EPYC), summing to 4.5 min.", "r²SCAN relaxation, 2 runs (20 atoms, 6×6×6 k-mesh, 6 steps): 8 s and 19 s (spin-polarised) on 16 vCPUs (AMD EPYC).", "r²SCAN single point with band energies, 2 runs (20 atoms, 8×8×8 k-mesh, spin-polarised): 14 s (bands at 2 k-points) and 17 s (bands at 64 k-points) on 16 vCPUs (AMD EPYC).", "Together these used 95 vCPU-minutes."]}}